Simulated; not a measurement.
{"formula": "GaCrIrO6", "space_group": "P4_2nm", "property": "band gap and magnetic moments under pressure", "method": {"name": "r²SCAN+U (U = 1 eV on Cr), from cells of slightly less and more volume with the shape and atoms relaxed, at 0 K", "program": "dft", "known_error": "In our tests of r²SCAN on nine mostly stiff crystals without moments, the gap's dE/d ln V was on average 1.0 eV from the measured one and its dE/dP 7 meV per GPa, though a soft crystal's error per GPa can be many times that, and those tests say nothing of a magnet's slopes."}, "notes": ["The remaining notes are on the crystal's structure and ground state.", "With spin–orbit coupling a gap in r²SCAN+U is usually too narrow, so it needn't be nearer the real one than the gap without.", "The magnetic orders were compared without spin–orbit coupling, which is strong on Ir, and can change which is lowest.", "r²SCAN+U can choose the wrong magnetic order, or give one to a crystal that really has none."], "caution": "Some of these results are doubtful; see the notes after them.", "values": {"gap_slope_with_pressure_meV_per_GPa": -2.7, "gap_slope_with_log_volume_eV": 0.64, "least_direct_gap_slope_with_log_volume_eV": 0.63, "log_moment_slope_with_log_volume": 1.19, "hydrostatic_bulk_modulus_GPa": 232}, "structure": {"cell": {"a": 4.478, "c": 9.069}, "sites": [["Ga", "2a", 0, 0, 0], ["Cr", "2a", 0, 0, 0.3327], ["Ir", "2a", 0, 0, 0.6674], ["O", "4c", 0.1926, 0.1926, 0.4986], ["O", "4c", 0.1966, 0.1966, 0.8323], ["O", "4c", 0.199, 0.199, 0.1683]], "relaxed_in": "r²SCAN+U (U = 1 eV on Cr)", "starting_structure": "a calculated one from the Alexandria database"}, "ground_state": {"method": "r²SCAN+U", "program": "dft", "energy_above_hull_meV_per_atom": 20, "band_gap_eV": 0.26, "band_gap_with_spin_orbit_eV": 0.0, "magnetic_order": "antiferromagnetic"}, "notes_on_the_results": {"notes": ["With 1% less and more volume (steps of 0.01 in ln V), and the shape and atoms relaxed, in the same magnetic order, the pressure changes by +2.38 and −2.26 GPa, which is a bulk modulus of 232 GPa. Each 1% of volume changes a by 0.38% and c by 0.23%.", "The r²SCAN+U gap changes by −6 meV when squeezed and by +6 meV when stretched, so dE/d ln V is 0.64 eV and dE/dP is −2.7 meV per GPa.", "The gap stays direct, so the least direct gap has nearly the same slope.", "The integral of the spin density's size, which is 0.43 μB per atom, changes by −1.19% when squeezed and by +1.19% when stretched, so d ln m/d ln V is 1.19.", "A slope of under 1 eV in the volume is within the method's error, so even its sign is unsure.", "Spin–orbit coupling closes the gap in r²SCAN+U, so these values, which leave it out, may be far off.", "The remaining notes are on the crystal's structure and ground state.", "The crystal has moments on Ir, which has no U, and in our tests on such compounds so narrow a gap in r²SCAN+U was typically a seventh of HSE06's."]}, "run_times": {"this_property": ["r²SCAN+U relaxation in a fixed cell, 5 runs (36 atoms, 100 k-points, spin-polarised): from 32 s (2 steps) to 62 s (5 steps) on 16 vCPUs (AMD EPYC), summing to 3.6 min.", "r²SCAN+U single point with band energies, 3 runs (36 atoms, 100 k-points, bands at 43 k-points, spin-polarised): 51 to 66 s each on 16 vCPUs (AMD EPYC), summing to 2.8 min.", "Together these used 1.7 vCPU-hours."]}}